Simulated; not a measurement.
{"formula": "V3S5", "space_group": "P-1", "property": "Bader charges", "method": {"name": "r²SCAN, with Bader's analysis of the density", "program": "our DFT code", "known_error": "In our tests on over 100 crystals, our DFT code's and VASP's mean charges of an element differed by 0.01 e in the median, and by about 0.3 e at most, in perchlorates, where our DFT code's match a calculation with all the electrons."}, "notes": ["Sites are numbered by element in the order of the structure's list, and are given only where an element's atoms differ by 0.05 e or more.", "A Bader charge is not an oxidation state: in a salt it's usually smaller, and in an alloy it also counts how the atoms share the space.", "Our own script averages the atoms' charges, and gives any maximum of the density on a bond between two like atoms of a non-metal or metalloid to those atoms.", "Electrons between the atoms, as in an electride, count as an atom's unless the density has a maximum there.", "The remaining notes are on the crystal's structure and ground state.", "Without a U, r²SCAN can turn an insulating sulfide or selenide with moments into a metal, as r²SCAN did GaV₄S₈ in our tests, though most such metals had no gap in HSE06 either.", "r²SCAN can give a metal moments that are too large, or that the real one lacks, and can choose the wrong order.", "r²SCAN's large moments on V made several metals' volumes over 5% too large in our tests."], "caution": "The crystal's structure or ground state is in some doubt; see the notes after the results.", "values": {"mean_charges_e": {"V": 1.54, "S": -0.93}, "charges_of_unlike_sites_e": {"V1": 1.51, "V2": 1.59, "V3": 1.54, "V4": 1.54, "S1": -0.97, "S2": -0.85, "S3": -0.98, "S4": -0.98, "S5": -0.86}, "mean_basin_volumes_Å3": {"V": 9.3, "S": 22.8}}, "structure": {"cell": {"a": 5.937, "b": 6.614, "c": 8.14, "alpha": 105.81, "beta": 111.58, "gamma": 91.55}, "sites": [["V", "1a", 0, 0, 0], ["V", "1e", 0.5, 0.5, 0], ["V", "2i", 0.1045, 0.7019, 0.2282], ["V", "2i", 0.3302, 0.0933, 0.5947], ["S", "2i", 0.0172, 0.9589, 0.6948], ["S", "2i", 0.1989, 0.4343, 0.6979], ["S", "2i", 0.2065, 0.3569, 0.0929], ["S", "2i", 0.3716, 0.8426, 0.1007], ["S", "2i", 0.4192, 0.746, 0.5118]], "relaxed_in": "r²SCAN", "starting_structure": "a calculated one from the Materials Project"}, "ground_state": {"method": "r²SCAN", "program": "our DFT code", "energy_above_hull_meV_per_atom": 25, "magnetic_order": "ferromagnetic", "kind_of_order_is_decided_in_this_method": false}, "notes_on_the_results": {"notes": ["The remaining notes are on the crystal's structure and ground state.", "Learned potentials relaxed some other structures of this formula and put them higher, and DFT didn't calculate them, so one may still be lower.", "The magnetic order is undecided, since the lowest states are too close to rank with confidence."]}, "run_times": {"this_property": ["Our DFT code, r²SCAN single point with Bader charges (16 atoms, 432 k-points, spin-polarised): 82 s on 16 vCPUs (AMD EPYC)."]}}